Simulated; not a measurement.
{"guest": "Ta", "face": "NbSi₂(10-12)", "about": "Ta in place of Si, from the face inwards. That bears on whether it gathers at the face of a growing film of NbSi2, or is buried in it. The face was cut from the crystal with a = 4.81, c = 6.61 Å, with Si outermost.", "method": "Plane-wave PAW DFT in VASP 6.6.1, with its usual datasets at 450 eV. rev-vdW-DF2 made the structures, from the proposals of the learned potential PET-MAD. RPBE, BEEF-vdW and r²SCAN+rVV10 are single points on those, with all lengths scaled to each one's own lattice. The face is an ideal one, in a small cell with no other defect, and energies are electronic unless they say otherwise. The slab is Nb24Si52, 10.2 Å thick with its lowest 24 atoms held, in a cell of 1.02 nm² by 23.9 Å. Its k-mesh is 2×2 shifted for structures and 4×3 shifted for energies, which are extrapolated from a Gaussian smearing of 0.2 eV, and have a dipole correction. The slab's runs have no spin, and each state was tested for a magnet from one start in rev-vdW-DF2. As the clean slab relaxed, an atom moved by 0.39 Å from the ideal cut. Against rev-vdW-DF2's, lengths are +0.5% in RPBE, +0.0% in BEEF-vdW, -0.4% in r²SCAN+rVV10. The guest is counted from solid Ta, and the atom that it replaces from solid Si, which needn't be in equilibrium with this compound.", "search": "One Si atom was replaced in each of 4 of its planes. At each site, PET-MAD relaxed 32 starts up to 1.5 Å off the site, and DFT the lowest one or two that stayed within 2.4 Å of it and left the other atoms on theirs. Any structure in which whole planes of the film had slid was set aside, even if lower, since these values are for the unfaulted film. The guest may be lower between the atoms, on top of the face, or where a neighbour has filled the site, none of which is sought here, and nor is any barrier.", "known_errors": ["Our check against measurements, mostly quoted ones, had only lone atoms in pure metals, with no halogen and only two on a lattice site. It added the interstitials' zero-point energies. For the deepest H's energy against the enthalpy of solution in the bulk, in 14 cases (H), rev-vdW-DF2 was off by a mean 0.11 eV (24% of their mean size), and by 21% in the changes between them, which met our mark. The first figure is 42% in RPBE, 52% in BEEF-vdW and 23% in r²SCAN+rVV10. For the face's state against the deepest, beside the enthalpy of segregation, in 15 cases (C, S, Si and H), rev-vdW-DF2 was off by a mean 0.29 eV (23% of their mean size), and by 56% in the changes between them, which missed our mark. The first figure is 25% in RPBE, 25% in BEEF-vdW and 30% in r²SCAN+rVV10. Those on a lattice site were off by 0.70 eV (50%) and 0.75 eV (79%), against measurements that we had marked beforehand as weak.", "In random samples, the differences between a case's states and tops moved by a mean 0.01 eV (1% of their mean size) and at most 0.10 eV, in 174 cases, with two more k-points each way in rev-vdW-DF2. Lone atoms' formation energies then moved by a mean 0.01 eV (1% of their mean size) and at most 0.14 eV, in 171 cases. The Bader charges' grid wasn't tested.", "Our DFT code, a second code with its own datasets, differed on the energies between states and tops by a mean 0.02 eV (1% of their mean size) and at most 0.14 eV, in 122 cases, and in r²SCAN+rVV10 by a mean 0.02 eV (1% of their mean size) and at most 0.15 eV, in 122 cases. It didn't repeat the formation energies.", "On lattice sites, a larger slab moved those differences in rev-vdW-DF2 by a mean 0.11 eV (13% of their mean size) and at most 0.53 eV, in 18 cases, and the formation energies by a mean 0.09 eV (5% of their mean size) and at most 0.59 eV, in 20 cases.", "Between the atoms, a larger slab moved those differences in rev-vdW-DF2 by a mean 0.08 eV (4% of their mean size) and at most 0.37 eV, in 9 cases, and the formation energies by a mean 0.05 eV (4% of their mean size) and at most 0.20 eV, in 9 cases.", "With three times the starts, on the same potential, 1 of 119 states and 1 of 15 tops were new or over 0.05 eV lower."], "sites": [{"site_under_the_outermost_atoms_Å": 0.0, "the_guest_lies": "in the site", "formation_energy_eV": {"rev-vdW-DF2": 2.2, "RPBE": 2.12, "BEEF-vdW": 2.17, "r²SCAN+rVV10": 2.33, "range": "0.21 eV, 10% of their mean size", "signs": "agree"}, "energy_over_that_at_4.1_Å_eV": {"rev-vdW-DF2": 0.39, "RPBE": 0.35, "BEEF-vdW": 0.36, "r²SCAN+rVV10": 0.5, "range": "0.15 eV, 38% of their mean size", "signs": "agree"}, "in_rev-vdW-DF2": {"move_off_the_site_Å": 0.69, "height_over_the_clean_face's_outermost_atoms_Å": 0.27, "nearest_neighbours_Å": {"Si": [2.52, 2.65, 2.97], "Nb": [2.59, 2.75, 3.22]}, "bader_charge_e": 0.27, "largest_move_of_a_film_atom_Å": 0.18, "it_and_its_neighbours_Å": "Ta 0.00 0.00 0.27; Si -0.86 -0.42 -2.06; Nb 1.54 -1.45 -1.23; Si -0.83 -2.46 -0.27; Nb -2.09 1.45 -0.78; Si 0.31 2.50 -1.29; Nb 2.70 1.43 -0.74"}}, {"site_under_the_outermost_atoms_Å": 0.4, "the_guest_lies": "in the site", "formation_energy_eV": {"rev-vdW-DF2": 2.04, "RPBE": 1.93, "BEEF-vdW": 1.93, "r²SCAN+rVV10": 2.02, "range": "0.11 eV, 6% of their mean size", "signs": "agree"}, "energy_over_that_at_4.1_Å_eV": {"rev-vdW-DF2": 0.23, "RPBE": 0.15, "BEEF-vdW": 0.12, "r²SCAN+rVV10": 0.19, "range": "0.11 eV, 64% of their mean size", "signs": "agree"}, "in_rev-vdW-DF2": {"move_off_the_site_Å": 0.44, "height_over_the_clean_face's_outermost_atoms_Å": -0.09, "nearest_neighbours_Å": {"Si": [2.58, 2.78, 2.79, 2.85], "Nb": [2.7, 2.79, 3.02]}, "bader_charge_e": 0.39, "largest_move_of_a_film_atom_Å": 0.83, "it_and_its_neighbours_Å": "Ta 0.00 0.00 -0.09; Si -0.10 1.71 -2.03; Nb 2.36 0.67 -1.23; Si 1.02 -1.17 -2.40; Si 1.10 -2.55 -0.35; Nb -2.46 0.70 -1.20; Si 1.12 2.62 0.06; Nb -1.32 -2.28 -1.56"}}, {"site_under_the_outermost_atoms_Å": 1.9, "the_guest_lies": "in the site", "formation_energy_eV": {"rev-vdW-DF2": 1.68, "RPBE": 1.63, "BEEF-vdW": 1.64, "r²SCAN+rVV10": 1.63, "range": "0.05 eV, 3% of their mean size", "signs": "agree"}, "energy_over_that_at_4.1_Å_eV": {"rev-vdW-DF2": -0.13, "RPBE": -0.14, "BEEF-vdW": -0.17, "r²SCAN+rVV10": -0.19, "range": "0.06 eV, 38% of their mean size", "signs": "agree"}, "in_rev-vdW-DF2": {"move_off_the_site_Å": 0.17, "height_over_the_clean_face's_outermost_atoms_Å": -1.91, "nearest_neighbours_Å": {"Nb": [2.63, 2.77, 2.8, 2.8, 2.83], "Si": [2.65, 2.71, 2.71, 2.77, 2.79, 3.12]}, "bader_charge_e": 0.54, "largest_move_of_a_film_atom_Å": 0.66, "it_and_its_neighbours_Å": "Ta 0.00 0.00 -1.91; Nb -1.24 1.90 -0.60; Si 1.24 1.01 0.20; Si 0.01 -2.21 -0.35; Si -1.19 -2.01 -3.27; Si 2.37 1.04 -2.90; Nb 1.21 -0.95 -4.21; Si -2.42 1.05 -2.83; Nb 2.42 -1.13 -1.08; Nb -2.42 -1.18 -1.16; Nb -0.03 2.15 -3.76; Si 1.18 2.85 -1.45"}}, {"site_under_the_outermost_atoms_Å": 4.1, "the_guest_lies": "in the site", "formation_energy_eV": {"rev-vdW-DF2": 1.81, "RPBE": 1.77, "BEEF-vdW": 1.81, "r²SCAN+rVV10": 1.83, "range": "0.06 eV, 3% of their mean size", "signs": "agree"}, "in_rev-vdW-DF2": {"move_off_the_site_Å": 0.2, "height_over_the_clean_face's_outermost_atoms_Å": -3.99, "nearest_neighbours_Å": {"Si": [2.67, 2.69, 2.7, 2.77, 2.82, 3.16, 3.2], "Nb": [2.71, 2.75, 2.75, 2.81, 2.89]}, "bader_charge_e": 0.58, "largest_move_of_a_film_atom_Å": 0.25, "it_and_its_neighbours_Å": "Ta 0.00 0.00 -3.99; Si 0.13 2.55 -3.19; Si 1.29 -1.83 -5.49; Si 0.00 -2.13 -2.33; Nb 0.08 0.36 -1.31; Nb -2.41 -1.07 -3.21; Nb -1.14 -0.81 -6.36; Si -2.37 1.08 -4.96; Nb 2.49 -1.08 -3.26; Si 2.41 1.10 -4.96; Nb 0.08 2.23 -5.83; Si -2.28 1.41 -2.31; Si -1.11 -2.95 -4.55"}}], "run_times": ["rev-vdW-DF2 single points on a crystal at several volumes in VASP, 3 runs (1 to 9 atoms): 395 to 774 s each on 16 vCPUs (AMD EPYC).", "RPBE single points on a crystal at several volumes in VASP, 3 runs (1 to 9 atoms): 23 to 153 s each on 16 vCPUs (AMD EPYC).", "BEEF-vdW single points on a crystal at several volumes in VASP, 3 runs (1 to 9 atoms): 386 to 795 s each on 16 vCPUs (AMD EPYC).", "r²SCAN+rVV10 single points on a crystal at several volumes in VASP, 3 runs (1 to 9 atoms): 97 to 637 s each on 16 vCPUs (AMD EPYC).", "a search with the learned potential PET-MAD, 5 runs (76 atoms): 56 to 69 s each on 16 vCPUs (AMD EPYC, Intel Xeon).", "rev-vdW-DF2 relaxation of a slab in VASP, with the learned potential PET-MAD choosing the steps, 7 runs (76 atoms): 635 to 1,537 s each on 16 vCPUs (AMD EPYC, Intel Xeon).", "rev-vdW-DF2 single point on a slab in VASP, with Bader's charges by critic2, 6 runs (76 atoms): 542 to 976 s each on 16 vCPUs (AMD EPYC, Intel Xeon).", "RPBE, BEEF-vdW and r²SCAN+rVV10 single points on a slab in VASP, 5 runs (76 atoms): 4,005 to 5,394 s each on 16 vCPUs (AMD EPYC).", "rev-vdW-DF2 test for spin in VASP, 5 runs (76 atoms): 903 to 2,746 s each on 16 vCPUs (AMD EPYC, Intel Xeon)."]}